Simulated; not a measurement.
{"formula": "C30H36Cl4Mn2N6", "space_group": "P-1", "property": "orbital make-up of the electronic states", "method": {"name": "r²SCAN+rVV10, with Löwdin's projections of the states", "program": "our DFT code", "known_error": "In our tests on 61 crystals, our DFT code and VASP agreed within 0.05 eV on a centre and 1 point on a share nine times in ten, but another choice of orbitals often changes a share by 10 to 60% of itself, and typically moves a centre by 0.1 eV, or by 0.3 for an early metal's d and 0.7 for a metal's p."}, "notes": ["Our DFT code projects the states on free atoms' orbitals, made orthogonal by Löwdin's method, and our own script averages over energy, so counts and shares are approximate.", "A shell's centre is the mean energy of the middle 80% of its filled states, over all its element's atoms, and its marks are the means around their 10% and 90% points. Its count includes its share of the bonds, so a formally empty shell has one too.", "Energies are from the valence-band top, and states are counted down to −12 eV. A shell may have gaps between its marks, so its centre is a mean and needn't be a level. Weight in a distant band can pull a mark far out, and the centre too.", "The shares of the highest filled and the lowest empty state are means over any states that are degenerate with them. Those within 0.3 eV can differ, since a flatter band nearby can outweigh that state.", "The rest of the states lies in shells that aren't named, such as most elements' outer s, or in no orbital, as between the atoms. Most metals' empty p shells aren't projected on, so their neighbours' counts and shares take in part of that weight.", "The remaining notes are on the crystal's structure and ground state.", "Without a U, the gap in r²SCAN+rVV10 of a compound with moments on an open d shell can be several times too narrow.", "r²SCAN+rVV10 can choose the wrong magnetic order, or give one to a crystal that really has none."], "caution": "Some of these results are doubtful; see the notes after them.", "values": {"filled_shells": {"N 2p": {"electrons_per_atom": 3.3, "centre_eV": -5.36, "lower_mark_eV": -9.3, "upper_mark_eV": -2.4}, "H 1s": {"electrons_per_atom": 0.7, "centre_eV": -6.38, "lower_mark_eV": -10.0, "upper_mark_eV": -3.5}, "Mn 3d": {"electrons_per_atom": 5.2, "centre_eV": -2.1, "lower_mark_eV": -3.9, "upper_mark_eV": -0.4}, "C 2p": {"electrons_per_atom": 2.7, "centre_eV": -5.97, "lower_mark_eV": -9.4, "upper_mark_eV": -2.8}, "Cl 3p": {"electrons_per_atom": 5.7, "centre_eV": -2.62, "lower_mark_eV": -3.8, "upper_mark_eV": -1.5}}, "shares_within_0.3_eV_of_the_valence_band_top_percent": {"Mn 3d": 54, "N 2p": 22, "Cl 3p": 11, "C 2p": 4, "H 1s": 3, "the rest": 7}, "shares_within_0.3_eV_of_the_conduction_band_bottom_percent": {"C 2p": 64, "N 2p": 22, "Mn 3d": 6, "H 1s": 2, "Cl 3p": 1, "the rest": 6}, "shares_of_the_highest_filled_state_percent": {"Mn 3d": 53, "N 2p": 23, "Cl 3p": 10, "C 2p": 4, "H 1s": 3, "the rest": 7}, "shares_of_the_lowest_empty_state_percent": {"C 2p": 64, "N 2p": 17, "Mn 3d": 10, "H 1s": 2, "Cl 3p": 1, "the rest": 7}, "other_spins_edge_below_the_valence_band_top_eV": 1.92, "other_spins_edge_above_the_conduction_band_bottom_eV": 0.08, "top_and_bottom_have_opposite_spins": true}, "structure": {"cell": {"a": 7.7, "b": 8.351, "c": 13.665, "alpha": 82.21, "beta": 84.59, "gamma": 64.6}, "sites": [["N", "2i", 0.0271, 0.0663, 0.174], ["N", "2i", 0.0624, 0.4836, 0.2945], ["N", "2i", 0.2838, 0.1933, 0.1983], ["H", "2i", 0.035, 0.2245, 0.5389], ["H", "2i", 0.1544, 0.2228, 0.8593], ["H", "2i", 0.1709, 0.4075, 0.6098], ["H", "2i", 0.2083, 0.9667, 0.7629], ["H", "2i", 0.1349, 0.6726, 0.0251], ["H", "2i", 0.2225, 0.1518, 0.4051], ["H", "2i", 0.2539, 0.2189, 0.0455], ["H", "2i", 0.2826, 0.7579, 0.3981], ["H", "2i", 0.2992, 0.412, 0.1106], ["H", "2i", 0.3442, 0.0704, 0.5807], ["H", "2i", 0.3493, 0.9448, 0.2776], ["H", "2i", 0.3626, 0.8137, 0.0165], ["H", "2i", 0.4044, 0.2278, 0.3748], ["H", "2i", 0.4592, 0.5596, 0.2644], ["H", "2i", 0.4557, 0.025, 0.089], ["H", "2i", 0.452, 1.0028, 0.749], ["H", "2i", 0.4946, 0.2994, 0.1886], ["H", "2i", 0.4808, 0.8479, 0.4587], ["Mn", "2i", 0.0487, 0.6858, 0.7606], ["C", "2i", 0.0571, 0.1584, 0.8683], ["C", "2i", 0.033, 0.4079, 0.6357], ["C", "2i", 0.0416, 0.6929, 0.4029], ["C", "2i", 0.0888, 0.0173, 0.816], ["C", "2i", 0.1055, 0.7814, 0.0687], ["C", "2i", 0.1853, 0.0072, 0.1146], ["C", "2i", 0.2203, 0.6831, 0.3667], ["C", "2i", 0.2354, 0.4731, 0.2602], ["C", "2i", 0.2309, 0.8623, 0.0619], ["C", "2i", 0.3045, 0.1123, 0.1066], ["C", "2i", 0.3182, 0.5735, 0.2936], ["C", "2i", 0.3387, 0.3434, 0.1848], ["C", "2i", 0.3721, 0.112, 0.3776], ["C", "2i", 0.3951, 0.0524, 0.2753], ["C", "2i", 0.4916, 0.0324, 0.5504], ["Cl", "2i", 0.2183, 0.7522, 0.6215], ["Cl", "2i", 0.2534, 0.4769, 0.8828]], "relaxed_in": "r²SCAN+rVV10", "starting_structure": "a measured one from the Crystallography Open Database"}, "ground_state": {"method": "r²SCAN+rVV10", "program": "our DFT code", "energy_above_hull_meV_per_atom": 160, "magnetic_order": "ferromagnetic", "kind_of_order_is_decided_in_this_method": false}, "notes_on_the_results": {"notes": ["What a shell has below the lowest energy that is counted, as in the 2s bands of N, O and F, is left out, so its count can be short. That limit may run through a band here, so the marks and centres of H 1s may depend on it.", "The remaining notes are on the crystal's structure and ground state.", "Its volume ends 7% smaller than in the measured structure from which it began. The calculation leaves out thermal and zero-point expansion.", "The magnetic order is undecided, since the lowest states are too close to rank with confidence."]}, "run_times": {"this_property": ["Our DFT code, r²SCAN+rVV10 single point with density of states (78 atoms, 48 k-points, 256-point k-mesh for the density of states, spin-polarised): 12 min on 16 vCPUs (Intel Xeon)."]}}